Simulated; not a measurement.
{"formula": "Ce4RuAt5", "space_group": "C2/m", "property": "electric field gradients and quadrupole couplings", "method": {"name": "r²SCAN+rVV10", "program": "dft", "known_error": "In our tests on 74 crystals, none a known magnet or with a U, 83 quadrupole couplings lay typically 10% from the measured ones, but small ones can be far off, and in four salts with nearly degenerate d orbitals Fe's Mössbauer splittings were mostly 1.6 to 3 times too large."}, "notes": ["The gradients are for atoms at rest. Vzz is the tensor's principal value of largest size. A coupling is the size of eQVzz/h, for the isotope's tabulated quadrupole moment Q (Stone, IAEA, INDC(NDS)-0833, 2021). A site's number counts its element's sites in the structure's order.", "Spin–orbit coupling is left out, which can move the gradients at and beside Ce and At. In our tests it moved some heavy elements' by next to nothing, and Bi's in Bi₂Se₃ by over half.", "We haven't compared a gradient at At1, At2 and At3 with measurement, so the known error doesn't cover it.", "The gradients are those of the magnetic state, whose order, uneven filling of the orbitals or slight distortion can give a site a gradient or an asymmetry that the structure's symmetry forbids. Where it makes a site's atoms differ, the largest is given. An NQR line leaves out the hyperfine field of that order, which would split it.", "The remaining notes are on the crystal's structure and ground state.", "Nearly all the compounds of At from which the hull is built are copies of like elements' compounds, so a missing competing phase is likelier than usual.", "r²SCAN leaves the 4f electron of trivalent Ce at the Fermi level, which can make an insulator a metal. A partly filled 4f shell has several states in r²SCAN, and a calculation can end in one that is up to 0.1 eV per atom above the lowest. Spin–orbit coupling, left out unless a result names it, is strong in At. In our r²SCAN tests it raised four astatides' formation energies by 0.2 eV per At atom, lowered KAtF₄'s by as much, and narrowed the astatides' gaps by up to 0.9 eV.", "Beside the open 4f shell of trivalent Ce, Eu or Yb, the gap in r²SCAN+rVV10 usually opens at the 4f levels, and was 4 to 8 times too narrow in our tests on five oxides.", "r²SCAN+rVV10 can choose the wrong magnetic order, or give one to a crystal that really has none."], "caution": "Some of these results are doubtful; see the notes after them.", "structure": {"cell": {"a": 19.76, "b": 4.381, "c": 9.245, "beta": 103.64}, "sites": [["Ce", "4i", 0.138, 0, 0.0706], ["Ce", "4i", 0.5005, 0, 0.2081], ["Ru", "2a", 0, 0, 0], ["At", "2c", 0, 0, 0.5], ["At", "4i", 0.326, 0, 0.1801], ["At", "4i", 0.3278, 0, 0.6496]], "relaxed_in": "r²SCAN+rVV10", "starting_structure": "a guess, made by putting other elements into another crystal's structure, with its cell estimated from like compounds, by learned potentials and a fit to DFT's volumes"}, "values": {"sites": {"Ce1": {"Vzz_1e21_V_per_m2": null}, "Ce2": {"Vzz_1e21_V_per_m2": null}, "Ru": {"Vzz_1e21_V_per_m2": 14.2, "asymmetry": 0.31, "Vzz_axis": "towards a neighbouring Ce", "isotope": "101Ru", "quadrupole_coupling_size_MHz": 158, "highest_NQR_line_MHz": 46.6}, "At1": {"Vzz_1e21_V_per_m2": -34.2, "asymmetry": 0.33}, "At2": {"Vzz_1e21_V_per_m2": 18.1, "asymmetry": 0.22}, "At3": {"Vzz_1e21_V_per_m2": 15.4, "asymmetry": 0.62}}}, "ground_state": {"method": "r²SCAN+rVV10", "program": "dft", "energy_above_hull_meV_per_atom": 0, "magnetic_order": "antiferromagnetic"}, "notes_on_the_results": {"notes": ["In 10²¹ V/m², Vzz comes out as +2.8 (asymmetry 0.43) at Ce1 and −4.44 (asymmetry 0.95) at Ce2. That isn't given as a value, since the f shell may be partly filled, and this calculation can't be relied on for which of its orbitals are filled.", "By Löwdin's projections, Ru's d orbitals hold 7.43 electrons, and dxy + dx²−y² − (dxz + dyz)/2 − dz² is +0.14, with z along the axis of Vzz. These counts move charge from anions to cations, so they compare only between sites with like neighbours, and to about 0.03 electron. A positive imbalance makes Vzz more positive, but uneven p orbitals, which aren't counted, often outweigh it.", "Where the asymmetry is near 1, Vzz's sign and axis say little.", "The remaining notes are on the crystal's structure and ground state.", "The crystal's strongest bonds, judged by their lengths, formed layers before its relaxation, and now form a three-dimensional network.", "Two compounds that might be among its lowest competing phases, Ce₃RuAt₃ (structure by analogy, space group P2_1/m, with 14 atoms in its primitive cell) and Ce₆RuAt₁₀ (structure by analogy, space group P-1, with 17 atoms in its primitive cell), went uncalculated, so the energy above the hull may be too low.", "Relaxing the crystal in its magnetic order failed or led to another order, so its structure is not its own minimum.", "A further run with spin–orbit coupling ended with markedly other moments than the ground state's, which may or may not be the coupling's doing."]}, "run_times": {"this_property": ["r²SCAN+rVV10 single point with electric field gradients, with its SCF unconverged, 2 runs (20 atoms, 60 k-points, spin-polarised): 22 to 48 min each on 16 vCPUs (Intel Xeon).", "r²SCAN+rVV10 single point with electric field gradients (20 atoms, 60 k-points, spin-polarised): 92 min on 32 vCPUs (Intel Xeon).", "r²SCAN+rVV10 single point, with its SCF unconverged (20 atoms, 60 k-points, spin-polarised): 6.8 min on 16 vCPUs (AMD EPYC).", "r²SCAN+rVV10 single point (20 atoms, 60 k-points, spin-polarised): 49 min on 32 vCPUs (AMD EPYC).", "Together these used 96 vCPU-hours."]}}